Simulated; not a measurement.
{"formula": "CaIn2S4", "space_group": "Cccm", "property": "point defect", "of": {"defect": "F on S's site", "site": ["S", "8l", 0.2117, 0.9292, 0]}, "method": {"name": "HSE06 supercell at one k-point, with the atoms held where r²SCAN left them after a search in PBEsol, and corrected for its size", "program": "VASP 6.6.1, with our DFT code for the band gap and the permittivities, and pydefect 0.10.1 for the correction"}, "notes": ["Only the nearest neighbours are listed, so longer bonds may be left out.", "The remaining notes are on the crystal's structure and ground state.", "The gap in r²SCAN is typically 20 to 30% too narrow, by our tests."], "caution": "Some of these results are doubtful; see the notes after them.", "structure": {"cell": {"a": 6.544, "b": 10.208, "c": 10.259}, "sites": [["Ca", "4a", 0, 0, 0.25], ["In", "8l", 0.0036, 0.2813, 0], ["S", "8k", 0.25, 0.25, 0.1818], ["S", "8l", 0.2117, 0.9292, 0]], "relaxed_in": "r²SCAN", "starting_structure": "a calculated one from the Open Quantum Materials Database"}, "values": {"host_band_gap_eV": 3.11, "stable_charges": [1, -1], "transition_levels": [{"charges": "+1/-1", "above_valence_band_eV": 2.19, "below_conduction_band_eV": 0.92}]}, "ground_state": {"method": "r²SCAN", "program": "our DFT code", "energy_above_hull_meV_per_atom": 41, "magnetic_order": "none"}, "notes_on_the_results": {"notes": ["Charges from +1 to −1 were calculated, in a supercell of 56 atoms whose images lie 12.1 Å apart. There, at one mean-value k-point, away from Γ, VASP relaxed 13 defect structures with PBEsol, and then, with r²SCAN, the best at each charge that the defect held. A relaxation stops, often at its first step in the second functional, once it is predicted to gain under 4 meV more in the first or 8 meV in the second, and that gain is counted. One that runs out of steps may have up to 50 meV left. The size correction (after Kumagai and Oba) uses a static permittivity of 10.2 to 14.9 by axis. Of two sites it is on the one that is lowest at a charge of +1, by 0.01 eV in PBEsol. Its other charges were started only there, and on another site its levels may differ.", "VASP then ran HSE06 on three of the defect's structures and on the perfect cell, with the atoms held. Those are the states that were stable in r²SCAN or might become so, and the hybrid hasn't tested any other charge. The valence-band top is the perfect cell's highest level, moved by r²SCAN's step from its k-point to the true top, and the gap of 3.1 eV is HSE06's by our DFT code.", "As the Fermi level rises through the gap, the defect's charge goes from +1 to −1. (+1/−1) lies 2.19 eV above the valence-band top and 0.92 eV below the conduction-band bottom. It takes more than one electron at once (negative U), and there the charge 0 lies 0.12 eV higher.", "Counting from the valence-band top, the study from r²SCAN's energies, in the same gap, has (+1/−1) at 2.13 eV.", "At a charge of +1, it has 1 In at 2.11 Å and 1 Ca at 2.34 Å, where S had 2 In at 2.43 to 2.57 Å and 2 Ca at 3.00 Å (of which 1 Ca is now 3.89 Å away and 1 In is now 3.59 Å away), and lies 0.7 Å off the site, and one In atom has moved 0.8 Å away from the defect's site. At a charge of −1, it has 1 In at 2.17 Å and 1 Ca at 2.22 Å, where S had 2 In at 2.43 to 2.57 Å and 2 Ca at 3.00 Å (of which 1 Ca is now 3.58 Å away and 1 In is now 2.72 Å away), and lies 1.1 Å off the site, and one In atom has moved 0.8 Å towards the defect's site.", "HSE06 often makes so wide a gap too narrow, by a few tenths of an eV or, in the widest, by over 2 eV, so levels may lie further from one edge or both than is given, and one just inside the true gap may be missed."], "on_the_method": {"known_error": "Twenty donors' levels were 0.13 eV from measured ones on average, but the eight deeper than 0.1 eV were 0.3 off and the worst 1.2."}}, "run_times": {"this_property": ["Our DFT code, r²SCAN single point (14 atoms, 32 k-points): 16 s on 4 vCPUs (Intel Xeon).", "Our DFT code, HSE06 single point with band energies (14 atoms, 32 k-points, bands at 4 k-points): 4.3 min on 16 vCPUs (Intel Xeon).", "Our DFT code, r²SCAN single point with band energies (14 atoms, 75 k-points, bands at 4 k-points): 28 s on 4 vCPUs (Intel Xeon).", "Our DFT code, r²SCAN DFPT Γ-point phonons, permittivity and Born charges with their ground state (14 atoms, 48 k-points, further k-points of its own for the field's response): 32 s on 16 vCPUs (AMD EPYC).", "pydefect, finite-size charge corrections, 13 runs: 2 to 3 s each on 4 vCPUs, summing to 33 s.", "Its runs, timed or not, include those on the perfect crystal, and the semilocal search for the defect's structures."]}}